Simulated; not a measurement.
{"reaction": "Si(NMe2)(OH)3 → Si(NMe2)(OH)2 + OH", "what": "Loss of OH from (dimethylamino)trihydroxysilane as a radical, in the gas", "ligands": {"NMe2": "dimethylamido", "OH": "hydroxo"}, "about": "Each species is calculated as one uncharged molecule in vacuum, in its lowest form found, whatever its form in a real solid, liquid or vapour. Molecules are chosen to fill series, and some have never been made.", "series": ["Loss of OH from M(NMe2)(OH)3 as a radical, in the gas", "Loss of X from Si(NMe2)X3 as a radical, in the gas", "Loss of OH from Si(OH)3Z as a radical, in the gas", "Loss of OH from Si(OH)ₙ(NMe2)₄₋ₙ as a radical, in the gas"], "method": {"program": "The DFT code, in Gaussian basis sets, with all electrons and scalar relativity (X2C).", "structures": "Shapes, conformers and spins were searched with the learned potential OrbMol-v2. The lowest few of each spin were then relaxed in PBE0-D3(BJ), which also gave the harmonic vibrations. That used x2c-TZVPPall on C and H, and the energies' basis on other atoms.", "energies": "Single points on those structures, each with a search for lower electronic states, in x2c-TZVPPall (quadruple zeta from K on) with added diffuse functions, and with no counterpoise correction. Open shells are unrestricted, and so is a singlet where that lowers it. Each species has the spin that is lowest in ωB97M-V, which is the main method. ωB97M(2) is a double hybrid.", "CCSD(T)": "On restricted Hartree–Fock orbitals, in x2c-TZVPPall, plus MP2's change on going to x2c-QZVPPall with added diffuse functions. Hf to Hg instead have cc-pwCVTZ-PP and cc-pwCVQZ-PP, with core potentials. The valence is correlated, with any shells just under it, and the rest is frozen. It isn't extrapolated to a complete basis.", "thermal_terms": "An ideal gas at 1 bar, of rigid rotors with PBE0-D3(BJ)'s unscaled harmonic vibrations. The entropy of modes under about 100 cm⁻¹ is damped by Grimme's formula. Only one conformer counts, so entropies and free energies of floppy molecules are rough. All the methods share these terms, and the spin–orbit shift.", "charges_and_bond_orders": "Intrinsic charges and spin populations come from the DFT code's own form of intrinsic atomic orbitals, and bond orders are Wiberg–Mayer indices in similar orbitals.", "spin_orbit_coupling": "Only degenerate radicals' first-order lowering is counted, from their PBE0 orbitals, or for a free atom from the DFT code's built-in PBE atom."}, "check_against_measurements": "This reaction counts as unchecked, as the check had too few cases like it. On 36 measured main-group bond enthalpies (nearly all to H, halogens or alkyls, and none of them to Ga or In), ωB97M-V is off by a mean of 10 kJ/mol (3.1%), and passes the marks that were set beforehand.", "check_of_the_search": "Of 139 random reactions that were searched again, with 2.5 times the effort and other random starts, 0 of 263 species and 2 of 32 saddles came out over 4 kJ/mol lower. The largest fall in a barrier was 41 kJ/mol (13%). The reaction enthalpies moved by a mean of 0.1 kJ/mol (0.04%). That leaves out 1 whose repeat hadn't ended.", "products_less_reactants": {"enthalpy_at_298_K_kJ_per_mol": {"ωB97M-V": 567.8, "PBE0-D3(BJ)": 538.9, "r²SCAN-D4": 536.5, "ωB97M(2)": 565.7, "CCSD(T)": 565.9}, "agreement": "The 5 values agree on its sign. They span 31 kJ/mol, or 6% of ωB97M-V's.", "its_parts_kJ_per_mol": {"ωB97M-V electronic energy": 580.9, "spin–orbit shift": -0.8, "PBE0-D3(BJ) zero-point energy": -17.7, "heating to 298 K": 5.4}, "PBE0-D3(BJ)_entropy_at_298_K_J_per_mol_K": 156, "ωB97M-V_Gibbs_energy_at_1_bar_kJ_per_mol": {"298 K": 521, "500 K": 489, "700 K": 457}, "D3(BJ)_dispersion's_part_of_PBE0's_value_kJ_per_mol": 4.4}, "the_broken_bond_in_PBE0-D3(BJ)": {"ligand": "OH", "distances_Å": {"Si–O": 1.644}, "bond_order": 0.77, "relaxed_force_constant_N_per_m": 462, "ligand's_intrinsic_charge_e": -0.47, "ligand's_Bader_charge_e": -0.83, "electronic_energy_to_part_the_unrelaxed_fragments_kJ_per_mol": 563, "their_relaxation_afterwards_kJ_per_mol": {"the rest": -11, "the ligand": -1}}, "ceilings_on_the_rate": {"method": "A rough ceiling, as no path was searched: the equilibrium constant, times the rate at which the two products would rejoin if every collision of hard spheres 5 Å across did so, and at most kT/h. A barrier to rejoining, a change of spin or the need to line up makes the real rate lower, perhaps by powers of ten. It's the forward rate alone, in the high-pressure limit, so a small molecule at a reactor's pressure can be far slower, and a surface far faster. The rates aren't checked against measurements, and an error of 10 kJ/mol changes one 8-fold at 300 °C. The methods share their entropies, whose error can be tenfold too, and isn't in the spread.", "200 °C": {"log10_of_the_rate_per_s": {"ωB97M-V": -44.4, "PBE0-D3(BJ)": -41.3, "r²SCAN-D4": -41.0, "ωB97M(2)": -44.2, "CCSD(T)": -44.2}, "spread_across_methods_in_powers_of_ten": 3.5, "in_ωB97M-V": {"set_by": "the products' parting", "ΔH_kJ_per_mol": 568, "log10_of_the_prefactor_of_exp(−ΔH/RT)_per_s": 18.3}}, "300 °C": {"log10_of_the_rate_per_s": {"ωB97M-V": -33.5, "PBE0-D3(BJ)": -30.9, "r²SCAN-D4": -30.7, "ωB97M(2)": -33.3, "CCSD(T)": -33.4}, "spread_across_methods_in_powers_of_ten": 2.9, "in_ωB97M-V": {"set_by": "the products' parting", "ΔH_kJ_per_mol": 568, "log10_of_the_prefactor_of_exp(−ΔH/RT)_per_s": 18.2}}, "400 °C": {"log10_of_the_rate_per_s": {"ωB97M-V": -25.9, "PBE0-D3(BJ)": -23.6, "r²SCAN-D4": -23.4, "ωB97M(2)": -25.7, "CCSD(T)": -25.7}, "spread_across_methods_in_powers_of_ten": 2.4, "in_ωB97M-V": {"set_by": "the products' parting", "ΔH_kJ_per_mol": 567, "log10_of_the_prefactor_of_exp(−ΔH/RT)_per_s": 18.1}}}, "species": [{"species": "Si(NMe2)(OH)3", "name": "(dimethylamino)trihydroxysilane", "formula": "C2H9NO3Si", "spin": "singlet", "starts_relaxed": {"by the learned potential": 32, "by DFT, until clearly higher": 2}, "in_PBE0-D3(BJ)": {"bonds_to_the_centre": [{"ligand": "NMe2", "count": 1, "distances_Å": {"Si–N": 1.697}, "bond_order": 0.84, "relaxed_force_constant_N_per_m": 446, "ligand's_intrinsic_charge_e": -0.36}, {"ligand": "OH", "count": 3, "distances_Å": {"Si–O": 1.644}, "bond_order": 0.77, "relaxed_force_constant_N_per_m": 462, "ligand's_intrinsic_charge_e": -0.47}], "angles_degrees": {"N–Si–O": [105, 110, 117], "O–Si–O": [103, 108, 115]}, "centre's_charge_e": {"intrinsic": 1.75, "Bader": 3.24}, "dipole_moment_D": 0.89, "highest_filled_level_eV": -6.48, "orbital_gap_eV": 6.1, "zero_point_energy_kJ_per_mol": 332.9, "entropy_at_298_K_J_per_mol_K": 407, "strongest_harmonic_infrared_bands_[cm⁻¹,km/mol]": [[838, 377], [954, 192], [974, 187], [1044, 171], [3946, 267]], "atoms_Å": "Si 0.000 0.000 0.000; C 0.965 -1.321 -2.235; N 0.199 -0.237 -1.668; C -0.708 0.374 -2.611; H 1.563 -0.962 -3.082; H 1.644 -1.734 -1.492; H 0.320 -2.129 -2.605; H -1.262 1.189 -2.144; H -1.436 -0.347 -3.006; H -0.158 0.789 -3.465; O -0.277 1.590 0.310; H 0.354 2.209 -0.054; O 1.360 -0.605 0.678; H 1.258 -0.952 1.563; O -1.283 -0.741 0.708; H -1.973 -0.162 1.029"}}, {"species": "Si(NMe2)(OH)2", "name": "(dimethylamido)dihydroxosilicon", "formula": "C2H8NO2Si", "spin": "doublet", "⟨S²⟩_in_ωB97M-V": 0.752, "starts_relaxed": {"by the learned potential": 32, "by DFT, until clearly higher": 2}, "in_PBE0-D3(BJ)": {"bonds_to_the_centre": [{"ligand": "NMe2", "count": 1, "distances_Å": {"Si–N": 1.704}, "bond_order": 0.94, "relaxed_force_constant_N_per_m": 438, "ligand's_intrinsic_charge_e": -0.31}, {"ligand": "OH", "count": 2, "distances_Å": {"Si–O": 1.653}, "bond_order": 0.83, "relaxed_force_constant_N_per_m": 429, "ligand's_intrinsic_charge_e": -0.46}], "angles_degrees": {"N–Si–O": [105], "O–Si–O": [115]}, "centre's_charge_e": {"intrinsic": 1.22, "Bader": 2.38}, "centre's_intrinsic_spin_population": 0.69, "dipole_moment_D": 1.31, "highest_filled_level_eV": -5.24, "orbital_gap_eV": 3.49, "zero_point_energy_kJ_per_mol": 292.7, "entropy_at_298_K_J_per_mol_K": 380, "strongest_harmonic_infrared_bands_[cm⁻¹,km/mol]": [[804, 172], [817, 282], [1037, 131], [2999, 185], [3936, 213]], "atoms_Å": "Si 0.000 0.000 0.000; C -1.955 0.225 1.936; N -0.573 -0.027 1.605; C 0.180 -0.622 2.684; H -2.480 -0.696 2.220; H -2.473 0.675 1.091; H -2.020 0.919 2.781; H 0.184 0.046 3.553; H 1.213 -0.786 2.383; H -0.251 -1.580 3.001; O -0.828 1.228 -0.735; H -0.978 1.122 -1.674; O 1.629 0.251 0.127; H 2.162 -0.121 -0.576"}}, {"species": "OH", "name": "hydroxyl radical", "formula": "HO", "smiles": "[OH]", "spin": "doublet", "⟨S²⟩_in_ωB97M-V": 0.753}], "run_times": ["search over shapes, conformers and spins, with the learned potential OrbMol-v2, 3 runs (2 to 16 atoms): 14 to 66 s each on 4 vCPUs (AMD EPYC, Intel Xeon).", "PBE0-D3(BJ) relaxations and vibrations, in the DFT code (16 atoms): 130 s on 8 vCPUs (AMD EPYC).", "single points in four functionals, with PBE0's charges and bond orders, in the DFT code (16 atoms): 69 s on 8 vCPUs (AMD EPYC).", "PBE0-D3(BJ) relaxations and vibrations, in the DFT code, 2 runs (2 to 14 atoms): 5 to 179 s each on 4 vCPUs (AMD EPYC).", "single points in four functionals, with PBE0's charges and bond orders, in the DFT code, 2 runs (2 to 14 atoms): 8 to 94 s each on 4 vCPUs (AMD EPYC).", "CCSD(T) in a triple-zeta basis, and MP2 in a quadruple-zeta one, in the DFT code, 2 runs (14 to 16 atoms): 127 to 268 s each on 16 vCPUs (AMD EPYC).", "CCSD(T) in a triple-zeta basis, and MP2 in a quadruple-zeta one, in the DFT code (2 atoms): 3 s on 4 vCPUs (AMD EPYC).", "PBE0-D3(BJ) single points of the two unrelaxed fragments, in the DFT code (14 atoms): 7 s on 4 vCPUs (AMD EPYC)."]}